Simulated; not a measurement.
{"formula": "Ca2AlRuO6", "space_group": "C2/m", "property": "band gap and magnetic moments under pressure", "method": {"name": "r²SCAN, from cells of slightly less and more volume with the shape and atoms relaxed, at 0 K", "program": "dft", "known_error": "In our tests of r²SCAN on nine mostly stiff crystals without moments, the gap's dE/d ln V was on average 1.0 eV from the measured one and its dE/dP 7 meV per GPa, though a soft crystal's error per GPa can be many times that, and those tests say nothing of a magnet's slopes."}, "notes": ["The remaining notes are on the crystal's structure and ground state.", "r²SCAN can choose the wrong magnetic order, or give one to a crystal that really has none."], "caution": "Some of these results are doubtful; see the notes after them.", "values": {"gap_slope_with_pressure_meV_per_GPa": -3.8, "gap_slope_with_log_volume_eV": 0.73, "least_direct_gap_slope_with_log_volume_eV": 0.53, "log_moment_slope_with_log_volume": 0.17, "hydrostatic_bulk_modulus_GPa": 191}, "structure": {"cell": {"a": 9.217, "b": 5.326, "c": 5.368, "beta": 125.58}, "sites": [["Ca", "4i", 0.2506, 0, 0.76], ["Al", "2a", 0, 0, 0], ["Ru", "2d", 0, 0.5, 0.5], ["O", "4i", 0.2467, 0, 0.3251], ["O", "8j", 0.0424, 0.2467, 0.7958]], "relaxed_in": "r²SCAN", "starting_structure": "a calculated one from the Alexandria database"}, "ground_state": {"method": "r²SCAN", "program": "dft", "energy_above_hull_meV_per_atom": 0, "band_gap_eV": 1.26, "magnetic_order": "antiferromagnetic"}, "notes_on_the_results": {"notes": ["With 2% less and more volume (steps of 0.02 in ln V), and the shape and atoms relaxed, in the same magnetic order, the pressure changes by +3.99 and −3.66 GPa, which is a bulk modulus of 191 GPa. Each 1% of volume changes a by 0.34%, b by 0.37% and c by 0.27%, and the angles too.", "The r²SCAN gap changes by −15 meV when squeezed and by +14 meV when stretched, so dE/d ln V is 0.73 eV and dE/dP is −3.8 meV per GPa.", "The least direct gap changes by −11 meV when squeezed and by +10 meV when stretched, so its dE/d ln V is 0.53 eV and its dE/dP is −2.8 meV per GPa.", "The integral of the spin density's size, which is 0.29 μB per atom, changes by −0.35% when squeezed and by +0.34% when stretched, so d ln m/d ln V is 0.17.", "A slope of under 1 eV in the volume is within the method's error, so even its sign is unsure.", "The remaining notes are on the crystal's structure and ground state.", "In rougher runs, whose k-points may differ, another magnetic order lies only 1.7 meV per Ru above the one that is given, and has a gap in r²SCAN that is about 0.4 eV narrower.", "Without a U, the gap in r²SCAN of a compound with moments on an open d shell can be several times too narrow.", "The ground state leaves out spin–orbit coupling, which is strong on Ru, and can change or remove the moments, and with them the order and any gap."]}, "run_times": {"this_property": ["r²SCAN relaxation in a fixed cell, 7 runs (40 atoms, 100 k-points, spin-polarised): from 36 s (1 step) to 83 s (4 steps) on 16 vCPUs (AMD EPYC), summing to 7.0 min.", "r²SCAN single point with band energies, 3 runs (40 atoms, 100 k-points, spin-polarised): from 42 s (bands at 34 k-points) to 52 s (bands at 49 k-points) on 16 vCPUs (AMD EPYC), summing to 2.4 min.", "Together these used 2.5 vCPU-hours."]}}